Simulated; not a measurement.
{"formula": "TiIrO4", "space_group": "Cmmm", "property": "electric field gradients and quadrupole couplings", "method": {"name": "r²SCAN", "program": "dft", "known_error": "These runs use's own PAW data, which differ from the ground state's."}, "notes": ["The gradients are for atoms at rest. Vzz is the tensor's principal value of largest size. A coupling is the size of eQVzz/h, for the isotope's tabulated quadrupole moment Q (Stone, IAEA, INDC(NDS)-0833, 2021). A site's number counts its element's sites in the structure's order.", "Spin–orbit coupling is left out, which can move the gradients at and beside Ir. In our tests it moved some heavy elements' by next to nothing, and Bi's in Bi₂Se₃ by over half."], "caution": "Some of these results are doubtful; see the notes after them.", "values": {"sites": {"Ti": {"Vzz_1e21_V_per_m2": 2.6, "asymmetry": 0.19, "isotope": "49Ti", "quadrupole_coupling_size_MHz": 15.5, "highest_NQR_line_MHz": 3.32}, "Ir": {"Vzz_1e21_V_per_m2": -21.9, "asymmetry": 0.54, "Vzz_axis": "along c", "isotope": "191Ir", "quadrupole_coupling_size_MHz": 433, "highest_NQR_line_MHz": 227}, "O1": {"Vzz_1e21_V_per_m2": 6.84, "asymmetry": 0.25, "isotope": "17O", "quadrupole_coupling_size_MHz": 4.23, "highest_NQR_line_MHz": 1.25}, "O2": {"Vzz_1e21_V_per_m2": -5.0, "asymmetry": 0.7, "isotope": "17O", "quadrupole_coupling_size_MHz": 3.1, "highest_NQR_line_MHz": 0.861}}}, "structure": {"cell": {"a": 6.424, "b": 6.46, "c": 3.064}, "sites": [["Ti", "2a", 0, 0, 0], ["Ir", "2c", 0.5, 0, 0.5], ["O", "4h", 0.1927, 0, 0.5], ["O", "4i", 0, 0.3055, 0]], "relaxed_in": "r²SCAN", "starting_structure": "a calculated one from the Open Quantum Materials Database"}, "ground_state": {"method": "r²SCAN", "program": "dft", "energy_above_hull_meV_per_atom": 72, "magnetic_order": "none", "kind_of_order_is_decided_in_this_method": false}, "notes_on_the_results": {"notes": ["By Löwdin's projections in the DFT code, Ir's d orbitals hold 7.00 electrons, and dxy + dx²−y² − (dxz + dyz)/2 − dz² is −0.08, with z along the axis of Vzz. These counts move charge from anions to cations, so they compare only between sites with like neighbours, and to about 0.03 electron. A positive imbalance makes Vzz more positive, but uneven p orbitals, which aren't counted, often outweigh it.", "The gradient at Ir is less sure than the known error says.", "At Ti, O1 and O2, a coarser mesh of k-points may change the gradient by up to a quarter, or by 0.04 × 10²¹ V/m² where it is small."]}, "run_times": {"this_property": ["r²SCAN single point with electric field gradients (6 atoms, 6,156 k-points): 50 s on 4 vCPUs (Intel Xeon).", "r²SCAN single point with electric field gradients on a coarser k-mesh as a check (6 atoms, 2,744 k-points): 42 s on 4 vCPUs (Intel Xeon).", "r²SCAN single point (6 atoms, 1,440 k-points, spin-polarised): 1.8 min on 4 vCPUs (AMD EPYC).", "Together these used 13 vCPU-minutes."]}}